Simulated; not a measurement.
{"formula": "C8H4Br6", "space_group": "P2_1/c", "property": "refractive index and optical absorption", "method": {"name": "r²SCAN+rVV10 by independent particles, moved to HSE06's gap, without excitons, local fields, phonons or spin–orbit coupling", "program": "dft", "known_error": "In our tests on three crystals of molecules or rare-gas atoms the refractive index was 6 to 9% too high, partly because their relaxed cells are denser than the measured ones."}, "notes": ["The onsets rest on HSE06's gap, which is too narrow in such crystals, and leave out excitons, which lower a real edge and so take back much of that error, or reverse it. In our two tests, that gap lay 0.3 and 0.4 eV above the measured edge of absorption.", "Coordinates of k are in the reciprocal axes of the conventional cell.", "The remaining notes are on the crystal's structure and ground state.", "In a crystal of molecules, the gap in r²SCAN+rVV10 was typically 35 to 45% narrower than by G₀W₀ in our tests."], "values": {"refractive_index_at_long_wavelengths": 1.93, "electronic_permittivity": 3.73, "refractive_index_at_589_nm": 1.99, "refractive_index_at_589_nm_by_polarisation": {"at 5° from c": 1.96, "along b": 1.97, "nearly perpendicular to the bc plane": 2.03}, "birefringence_at_long_wavelengths": 0.072, "birefringence_at_589_nm": 0.074, "abbe_number": 22, "onset_of_direct_absorption_at_1_per_μm_eV": 4.3, "onset_above_band_gap_eV": 0.2, "onset_of_direct_absorption_at_10_per_μm_eV": 4.41, "direct_absorption_at_589_nm_per_μm": 0, "efficiency_of_an_ideal_solar_cell_0.5_μm_thick_by_direct_absorption_percent": 0.0}, "structure": {"cell": {"a": 6.263, "b": 9.756, "c": 11.205, "beta": 119.5}, "sites": [["C", "4e", 0.0505, 0.0981, 0.1023], ["C", "4e", 0.1146, 0.2049, 0.2113], ["C", "4e", 0.1863, 0.5472, 0.4775], ["C", "4e", 0.2353, 0.0499, 0.078], ["H", "4e", 0.3341, 0.5839, 0.4624], ["H", "4e", 0.4207, 0.088, 0.1389], ["Br", "4e", 0.1479, 0.7515, 0.7491], ["Br", "4e", 0.204, 0.1231, 0.6548], ["Br", "4e", 0.4005, 0.1449, 0.3847]], "relaxed_in": "r²SCAN+rVV10", "starting_structure": "a measured one from the Crystallography Open Database"}, "ground_state": {"method": "r²SCAN+rVV10", "program": "dft", "energy_above_hull_meV_per_atom": 214, "magnetic_order": "none"}, "notes_on_the_results": {"notes": ["Every transition is moved up by 0.92 eV, which makes the least direct gap 4.11 eV, as in HSE06. That is also its band gap, to within 0.02 eV.", "The transition across r²SCAN+rVV10's least direct gap, at the zone-boundary point k = (0.5, 0, 0), is weak: its Kane energy 2|p|²/m is 0.04 eV, as a mean over polarisations. The first transition at that point whose mean Kane energy is 1 eV or more lies 0.95 eV higher.", "Some polarisation reaches 1 per μm at 4.27 eV, and at 4.47 eV all of them do, a spread of 0.20 eV. The first polarisation lies at 6° from c and the last nearly perpendicular to the bc plane, 78° apart.", "Up to 11 eV, the mean ε₂, smoothed by 0.1 eV, has 5 peaks, of which the lowest in energy and the most prominent are 3.2 at 4.5 eV, 3.6 at 5.1 eV, 3.7 at 6.3 eV and 2.6 at 7.9 eV."]}, "run_times": {"this_property": ["HSE06 single point with band energies (36 atoms, 12 k-points, bands at 7 k-points): 38 s on 16 vCPUs (Intel Xeon).", "r²SCAN+rVV10 single point with independent-particle optics (36 atoms, 36 k-points, 199 bands, k·p interpolation between the k-points): 66 s on 16 vCPUs (Intel Xeon).", "r²SCAN+rVV10 single point with independent-particle optics (36 atoms, 36 k-points, 1 k-point for the optics, 60 empty bands): 23 s on 16 vCPUs (Intel Xeon).", "Together these used 34 vCPU-minutes."]}}